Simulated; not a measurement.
{"formula": "Mg11Cu4In9", "space_group": "Cmmm", "property": "relaxed structure and formation energy", "method": {"name": "r²SCAN", "program": "dft", "known_error": "On alloys and other crystals with few anions or none in our tests, it missed measured formation enthalpies by 0.05 eV per atom and volumes by 1.5% on average. Its competing phases and elements may have used any of our builds. Put on one zero, their energies agreed within 0.13 meV per atom in nine of ten, but about one magnetic run in fifty ended in another state."}, "notes": ["A learned potential took the relaxation's first steps, and DFT finished it. No distortion of lower symmetry was looked for, except any that an order of spins or orbitals brings, so the crystal may be unstable against one.", "The hull is built from a list of measured and predicted phases of these elements, in the same method. Most of those were relaxed by a learned potential and then loosely by DFT, which in a few left the potential's cell as it was.", "In our tests the cohesive energies of 22 transition metals missed by 0.4 eV per atom on average, and a compound carries its elements' errors in proportion.", "The states at the Fermi level are averaged over about 0.1 eV.", "A label such as Mg1 counts that element's sites, in the structure's order.", "The formation energy is relative to hcp Mg, fcc Cu and tetragonal In.", "Our list of phases has no other structure of this formula, so none was compared."], "values": {"formation_energy_eV_per_atom": -0.109, "energy_above_hull_meV_per_atom": 25, "cohesive_energy_eV_per_atom": 2.44, "band_gap_eV": 0.0, "states_at_fermi_level_per_eV_per_atom": 0.34, "unenhanced_sommerfeld_coefficient_mJ_per_K2_per_mol_of_atoms": 0.79, "density_g_per_cm3": 5.28, "volume_Å3_per_atom": 20.37, "magnetic_order": "none", "dimensions_of_bonding": 3, "is_polar": false, "nearest_neighbours_Å": {"Mg–Cu": 2.7, "Cu–In": 2.8, "Mg–In": 2.96}, "neighbours": {"Mg1": "8 In at 3.07 Å and 4 Mg (2 at 3.18 and 2 at 3.60 Å) [distorted cuboctahedron]", "Mg2 and Mg4": "4 Cu at 2.75 Å and 6 In at 3.10 to 3.25 Å", "Mg3": "8 In (4 at 3.14 and 4 at 3.16 Å) and 5 Mg (1 at 3.18, 2 at 3.32 and 2 at 3.60 Å)", "Mg5": "2 Cu at 2.70 Å, 6 In (2 at 2.96, 2 at 2.98 and 2 at 3.16 Å) and 2 Mg at 3.20 and 3.32 Å", "Cu": "6 Mg (2 at 2.70 and 4 at 2.75 Å) and 3 In (1 at 2.80, 1 at 2.83 and 1 at 2.84 Å)", "In1": "4 Cu at 2.84 Å, 8 Mg at 3.10 Å and 2 In at 3.60 Å", "In2 and In3": "1 Cu at 2.80 to 2.83 Å, 3 In (1 at 2.97 to 3.00 and 2 at 3.60 Å) and 8 Mg at 2.96 to 3.25 Å"}, "shortest_distances_of_other_pairs_Å": {"Cu–Cu": 3.6}, "lowest_mixture_of_other_formulas": [{"formula": "MgIn", "space_group": "P4/mmm", "share_of_atoms": 0.583, "formation_energy_eV_per_atom": -0.136, "structure_is_from": "the Materials Project"}, {"formula": "Mg2Cu3In", "space_group": "P6_3/mmc", "share_of_atoms": 0.333, "formation_energy_eV_per_atom": -0.133, "structure_is_by_analogy": true}, {"formula": "Mg2In", "space_group": "P-62m", "share_of_atoms": 0.083, "formation_energy_eV_per_atom": -0.13, "structure_is_from": "the Materials Project"}], "energy_above_that_mixture_meV_per_atom": 25}, "structure": {"cell": {"a": 13.485, "b": 20.123, "c": 3.604}, "sites": [["Mg", "2a", 0, 0, 0], ["Mg", "4g", 0.3132, 0, 0], ["Mg", "4i", 0, 0.158, 0], ["Mg", "4i", 0, 0.3745, 0], ["Mg", "8p", 0.2458, 0.1705, 0], ["Cu", "8q", 0.1488, 0.4001, 0.5], ["In", "2c", 0.5, 0, 0.5], ["In", "8q", 0.1102, 0.262, 0.5], ["In", "8q", 0.1469, 0.0746, 0.5]], "relaxed_in": "r²SCAN", "before_relaxation": {"source": "a calculated one from the Alexandria database", "space_group": "Cmmm", "cell": {"a": 13.716, "b": 20.614, "c": 3.565}, "sites": [["Mg", "2a", 0, 0, 0], ["Mg", "4g", 0.3126, 0, 0], ["Mg", "4i", 0, 0.1566, 0], ["Mg", "4i", 0, 0.3741, 0], ["Mg", "8p", 0.2448, 0.1718, 0], ["Cu", "8q", 0.1495, 0.4001, 0.5], ["In", "2c", 0.5, 0, 0.5], ["In", "8q", 0.1097, 0.2619, 0.5], ["In", "8q", 0.1475, 0.0746, 0.5]]}}, "notes_on_the_results": {"notes": ["The relaxed crystal is itself among the listed phases, one from Alexandria.", "No moments survive from a start with parallel spins."]}, "run_times": {"relaxation_and_ground_state": ["The learned potential PET-MAD, first guess at the structure, which DFT may not use (24 atoms): 11 s on 4 vCPUs (Intel Xeon).", "r²SCAN single point, 4 runs (24 atoms): from 30 s (20 k-points, spin-polarised) to 1.9 min (90 k-points, light settings) on 4 vCPUs, summing to 4.5 min.", "r²SCAN relaxation, 2 runs (24 atoms): 76 s (176 k-points, 5 steps) and 94 s (99 k-points, 11 steps) on 4 vCPUs (AMD EPYC 9R45).", "r²SCAN single point with band energies (24 atoms, 108 k-points, bands at 112 k-points): 54 s on 16 vCPUs (Intel Xeon).", "Together these used 45 vCPU-minutes."]}}